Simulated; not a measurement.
{"series": "The ions of C(O)Hₙ, in the gas", "what_changes": "the number of H ligands, n", "about": "These values are gathered from the members' own records, and the series may have further members that aren't given here. A pair of members is compared in the methods that have both. The methods disagree on it if two put it in opposite orders, each by more than any stated margin, and it's otherwise too close to tell if one is within that margin. Signs are counted likewise. A percentage is null where the mean size is within the margin. Agreement between methods doesn't show that they're right.", "quantities": [{"quantity": "the vertical ionisation energy, in eV", "methods_and_checks": ["Single points in PySCF, in a triple-zeta basis with diffuse functions (quadruple zeta for CCSD(T)), on ωB97X-D3(BJ) structures, with a shared spin–orbit shift and, unless the value is vertical, zero-point energy. A member may never have been made. The check that follows covers only the members that are marked as within it. On 58 measured vertical ionisation energies of main-group molecules (all closed-shell, and mostly halides, hydrides and organics), ωB97M-V is off by a mean of 0.14 eV (1.3%), which passes the limit of 3% that was set beforehand, as do its trends."], "members": [{"member": "CO", "note": "It's within the check.", "ωB97M-V": 14.23, "PBE0-D3(BJ)": 14.0, "r²SCAN-D4": 13.84, "B2GP-PLYP-D3(BJ)": 14.03, "CCSD(T)": 13.99}, {"member": "HCO", "ωB97M-V": 9.45, "PBE0-D3(BJ)": 9.68, "r²SCAN-D4": 9.65, "B2GP-PLYP-D3(BJ)": 9.36, "CCSD(T)": 9.22}, {"member": "HCHO", "note": "It's within the check.", "ωB97M-V": 10.84, "PBE0-D3(BJ)": 10.76, "r²SCAN-D4": 10.67, "B2GP-PLYP-D3(BJ)": 10.93, "CCSD(T)": 10.94}], "agreement": {"margin": 0.05, "all methods": {"on_each_member's_sign": {"agree": 3, "disagree": 0}, "on_each_pair's_order": {"agree": 3, "disagree": 0}}, "PBE0-D3(BJ) against ωB97M-V": {"on_each_member's_sign": {"agree": 3, "disagree": 0}, "on_each_pair's_order": {"agree": 3, "disagree": 0}, "mean_difference": -0.0267, "mean_absolute_difference_as_percent_of_the_mean_size": 1.6, "mean_absolute_difference_in_changes_between_members_as_percent_of_their_mean_size": 9.6}, "r²SCAN-D4 against ωB97M-V": {"on_each_member's_sign": {"agree": 3, "disagree": 0}, "on_each_pair's_order": {"agree": 3, "disagree": 0}, "mean_difference": -0.12, "mean_absolute_difference_as_percent_of_the_mean_size": 2.2, "mean_absolute_difference_in_changes_between_members_as_percent_of_their_mean_size": 12.3}, "B2GP-PLYP-D3(BJ) against ωB97M-V": {"on_each_member's_sign": {"agree": 3, "disagree": 0}, "on_each_pair's_order": {"agree": 3, "disagree": 0}, "mean_difference": -0.0667, "mean_absolute_difference_as_percent_of_the_mean_size": 1.1, "mean_absolute_difference_in_changes_between_members_as_percent_of_their_mean_size": 6.1}, "CCSD(T) against ωB97M-V": {"on_each_member's_sign": {"agree": 3, "disagree": 0}, "on_each_pair's_order": {"agree": 3, "disagree": 0}, "mean_difference": -0.123, "mean_absolute_difference_as_percent_of_the_mean_size": 1.7, "mean_absolute_difference_in_changes_between_members_as_percent_of_their_mean_size": 7.1}}}, {"quantity": "the adiabatic ionisation energy, in eV", "methods_and_checks": ["Single points in PySCF, in a triple-zeta basis with diffuse functions (quadruple zeta for CCSD(T)), on ωB97X-D3(BJ) structures, with a shared spin–orbit shift and, unless the value is vertical, zero-point energy. A member may never have been made. Each ion has the lowest form that any start reached. Other isomers weren't searched for, and may lie lower. The check that follows covers only the members that are marked as within it. On 34 measured adiabatic ionisation energies of main-group molecules (mostly small hydrides, halides and alkyls, and none of Ga, In, Sn or Zn), ωB97M-V is off by a mean of 0.16 eV (1.6%), which passes the limit of 3% that was set beforehand, as do its trends."], "members": [{"member": "CO", "note": "It's within the check.", "ωB97M-V": 14.21, "PBE0-D3(BJ)": 13.98, "r²SCAN-D4": 13.83, "B2GP-PLYP-D3(BJ)": 14.03, "CCSD(T)": 14.0}, {"member": "HCO", "note": "It's within the check.", "ωB97M-V": 8.2, "PBE0-D3(BJ)": 8.4, "r²SCAN-D4": 8.44, "B2GP-PLYP-D3(BJ)": 8.18, "CCSD(T)": 8.12}, {"member": "HCHO", "note": "It's within the check.", "ωB97M-V": 10.75, "PBE0-D3(BJ)": 10.67, "r²SCAN-D4": 10.58, "B2GP-PLYP-D3(BJ)": 10.84, "CCSD(T)": 10.85}], "agreement": {"margin": 0.05, "all methods": {"on_each_member's_sign": {"agree": 3, "disagree": 0}, "on_each_pair's_order": {"agree": 3, "disagree": 0}}, "PBE0-D3(BJ) against ωB97M-V": {"on_each_member's_sign": {"agree": 3, "disagree": 0}, "on_each_pair's_order": {"agree": 3, "disagree": 0}, "mean_difference": -0.0367, "mean_absolute_difference_as_percent_of_the_mean_size": 1.5, "mean_absolute_difference_in_changes_between_members_as_percent_of_their_mean_size": 7.2}, "r²SCAN-D4 against ωB97M-V": {"on_each_member's_sign": {"agree": 3, "disagree": 0}, "on_each_pair's_order": {"agree": 3, "disagree": 0}, "mean_difference": -0.103, "mean_absolute_difference_as_percent_of_the_mean_size": 2.4, "mean_absolute_difference_in_changes_between_members_as_percent_of_their_mean_size": 10.3}, "B2GP-PLYP-D3(BJ) against ωB97M-V": {"on_each_member's_sign": {"agree": 3, "disagree": 0}, "on_each_pair's_order": {"agree": 3, "disagree": 0}, "mean_difference": -0.0367, "mean_absolute_difference_as_percent_of_the_mean_size": 0.9, "mean_absolute_difference_in_changes_between_members_as_percent_of_their_mean_size": 4.5}, "CCSD(T) against ωB97M-V": {"on_each_member's_sign": {"agree": 3, "disagree": 0}, "on_each_pair's_order": {"agree": 3, "disagree": 0}, "mean_difference": -0.0633, "mean_absolute_difference_as_percent_of_the_mean_size": 1.2, "mean_absolute_difference_in_changes_between_members_as_percent_of_their_mean_size": 5.2}}}, {"quantity": "the peak of the total cross section for ionisation by electrons, in Å²", "methods_and_checks": ["The binary-encounter-Bethe (BEB) model, on PySCF's Hartree–Fock orbitals with its threshold moved to DFT's ionisation energy, or on G₀W₀'s levels from ωB97X-D3(BJ). Both have core potentials beyond Ne. On 13 measured peak cross sections of main-group molecules (etchants, CO2 and halides of Si, Ga, Ge and Sn), BEB on Hartree–Fock's levels is off by a mean of 1.54 Å² (20.6%), and it misses the limits that were set beforehand (20% in values, 50% in their differences, and 85% of those with the right sign). On those 13, BEB on G₀W₀'s levels is off by 22.7%, and misses the limits too. On 7 more (alcohols, oxides of nitrogen and C2H2), which are too few to judge, the two are off by 12.5% and 20.6%, or 16.1% and 19.5% with a rough value for SiMe4."], "members": [{"member": "CO", "BEB on Hartree–Fock's levels": 2.62, "BEB on G₀W₀'s levels": 2.76}, {"member": "HCO", "BEB on Hartree–Fock's levels": 3.34, "BEB on G₀W₀'s levels": 3.59}, {"member": "HCHO", "BEB on Hartree–Fock's levels": 3.83, "BEB on G₀W₀'s levels": 4.05}], "agreement": {"BEB on G₀W₀'s levels against BEB on Hartree–Fock's levels": {"on_each_member's_sign": {"agree": 3, "disagree": 0}, "on_each_pair's_order": {"agree": 3, "disagree": 0}, "mean_difference": 0.203, "mean_absolute_difference_as_percent_of_the_mean_size": 6.2, "mean_absolute_difference_in_changes_between_members_as_percent_of_their_mean_size": 9.1}}}, {"quantity": "the mean static electronic polarisability, in Å³", "methods_and_checks": ["ωB97M-V without its VV10 term, in PySCF, with all electrons in x2c-TZVPPall and diffuse functions. The polarisability is the electronic part alone, from the dipole in small static fields. The check that follows covers only the members that are marked as within it. On 16 measured polarisabilities (of hydrides, halides, three metallocenes and OsO4), ωB97M-V is off by a mean of 0.31 Å³ (3.6%), which passes the limit of 6% that was set beforehand, as do its trends."], "members": [{"member": "CO", "ωB97M-V": 1.97}, {"member": "HCO", "ωB97M-V": 2.59}, {"member": "HCHO", "ωB97M-V": 2.64}]}]}